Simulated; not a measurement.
{"material": "amorphous SiO₂/largely crystalline HfO₂ with an oxide layer of 75% Po and 25% Dy", "family": "dipole layers between amorphous silica and largely crystalline hafnia", "design": {"dopant": "Dy", "codopant": "Po", "share": 75}, "added_cations_1e14_per_cm2": {"Dy": 1.81, "Po": 5.44}, "method": "Learned potentials made this structure. NEP89 quenched the two films, and PET-MAD relaxed them, and then, with every mass set to 25 u, melted the middle of the stack at 5000 K, held it at 3200 K for 4.5 ps, cooled it to 1400 K in 9 ps and then to 100 K, and relaxed it. r²SCAN in our DFT code at 500 eV (PAW, Γ point, dipole correction) then relaxed it for up to 12 steps, towards 0.12 eV/Å. Atoms tagged 0 stayed where the potentials put them, and those tagged 2 moved as one body. The undoped stacks' and crystalline oxides' values were calculated beforehand in our DFT code, with the same PAW files. A threshold shift is the vacuum step of a blank, which is the same stack with a layer of HfO₂, less this stack's. The learned potential is poor for open 4f shells, so it melted Y in place of Dy, and only the DFT relaxation tells the two apart. There Dy is trivalent, with its 4f electrons held in the core, so their levels are left out of the gap.", "check_against_measurements": "This method missed its check: for six elements, differences between mean shifts were 0.32 V off, where 0.25 was allowed and predicting no change gives 0.44. That supports a large change's direction, and not its size. The other quantities are unchecked. Measured with Dy alone, in other stacks: about −0.25 V from a 1 nm cap, of which an unknown share reached the interface (Van Elshocht et al., Journal of Vacuum Science and Technology B 27, 209, 2009). No measured shift was compared for Po.", "limits": "There is no silicon channel, gate metal or fixed charge, and the layer was put at the interface by hand. The potentials have no explicit long-range electrostatics. PET-MAD's energies favour large dipoles more than r²SCAN's do, so it probably exaggerates differences between layers. The slab's free faces can set its gap. The melt's height is fixed by an assumed volume for each oxide, which the added thickness mostly repeats.", "note": "This is one small glass. Its step scatters from glass to glass by 0.6 to 1.2 V, depending on the layer, so only the mean of many is a prediction. A state's shares are as our DFT code divides it among the atoms, and another division would give other shares.", "caution": "Some of these results are doubtful; see the notes after them.", "zero_of_the_shifts": "The blank only adds HfO₂ to HfO₂, which should shift nothing, yet its vacuum step lies 0.26 ± 0.05 V from that of the stack with no layer, for an unknown cause. So the zero of these shifts is unsure by about that much, and those from the blank were mostly more negative than the measured ones.", "threshold_shift_of_all_cells_V": {"mean": -0.756, "standard_error": 0.068, "cells": 127, "mean_from_the_stack_with_no_layer": -0.495}, "left_out_of_the_mean_because": "the gap was under 0.2 eV", "r2SCAN": {"vacuum_step_hafnia_less_silica_eV": -2.517, "slab_gap_eV": 0.059, "highest_filled_state_shares": {"O": 0.93, "Si": 0.07, "Hf": 0.0, "Po": 0.0, "Dy": 0.0}, "lowest_empty_state_shares": {"O": 0.46, "Si": 0.02, "Hf": 0.02, "Po": 0.5, "Dy": 0.0}, "threshold_shift_V": 0.573, "largest_force_left_eV_per_angstrom": 0.091, "dopants": {"Dy": {"effective_coordination_number": 7.07, "oxygen_bond_angstrom": 2.339, "share_of_its_oxygens_on_Si": 0.21, "share_of_its_oxygens_on_Hf": 0.71}, "Po": {"effective_coordination_number": 3.9, "oxygen_bond_angstrom": 2.091, "share_of_its_oxygens_on_Si": 0.25, "share_of_its_oxygens_on_Hf": 0.7}}, "Si_O_Si_bridges": 44, "oxygens_on_one_Si": 9, "O_O_bonds": 0}, "structure_from_the_learned_potentials": {"cell_angstrom": [10.5, 10.5, 30.0], "elements": "O O O O O Si Si O Si Si Si Si O O O O O O Si O O O Si O Si Si O Si Si O O O O O O Si O O O O Si O O O O Si Si Si O O O Si Si Si O O O O O O O Si O O O Si O O Si Si O O Hf Hf O Hf Hf O Hf O O O O O Hf O O O O Hf O O Hf Hf Hf Hf Hf O Hf O O Hf Hf O O O O O O O O Hf O O Hf O Hf O O O O O Hf O O Hf O O O O O Hf O O O O Hf O Hf O O O Hf O O O Po O Po O Po O Po Po O O Dy O O O O Po O O O Dy O", "tags": "11100010101011010011110001001100010111001110101101010011110111000111000021212112221112111112212111112221211122222222222121111112212221112112122211111111111111111111111", "positions_angstrom": [[7.384, 0.681, 10.17], [0.941, 8.15, 9.65], [9.435, 6.891, 10.994], [3.056, 2.138, 5.602], [9.836, 2.84, 7.895], [6.588, 8.017, 8.852], [8.746, 5.545, 11.857], [6.633, 6.939, 7.648], [2.56, 8.237, 9.489], [5.746, 5.693, 7.16], [6.118, 4.037, 11.493], [9.728, 3.36, 6.341], [9.434, 9.571, 10.699], [3.673, 1.765, 14.566], [7.892, 8.933, 8.697], [2.565, 1.729, 12.001], [4.562, 0.267, 6.77], [6.863, 2.815, 7.835], [6.192, 6.94, 11.857], [2.094, 10.408, 14.099], [6.034, 2.983, 12.755], [6.351, 7.393, 10.325], [1.737, 2.535, 6.436], [1.404, 1.349, 7.512], [3.181, 6.99, 7.015], [0.832, 5.032, 10.37], [0.522, 5.616, 8.844], [4.098, 9.515, 7.636], [10.275, 8.236, 10.8], [8.952, 1.322, 16.604], [2.936, 9.624, 8.788], [5.341, 8.984, 8.525], [10.031, 4.957, 6.466], [0.792, 8.331, 12.174], [1.696, 6.51, 6.614], [1.255, 2.225, 11.189], [3.2, 8.145, 10.98], [5.686, 8.216, 12.81], [3.284, 7.019, 8.65], [5.412, 4.876, 8.521], [3.108, 0.929, 13.291], [0.694, 1.378, 9.958], [5.352, 5.5, 11.898], [1.871, 3.975, 7.204], [4.653, 9.204, 15.004], [6.883, 3.196, 6.24], [2.212, 7.416, 12.006], [9.879, 1.435, 13.628], [3.531, 8.483, 6.513], [0.111, 2.115, 12.331], [0.426, 2.668, 5.48], [5.264, 9.639, 13.495], [5.512, 3.273, 8.635], [0.095, 1.511, 8.468], [1.674, 3.642, 10.488], [7.618, 4.543, 11.161], [1.752, 6.02, 11.348], [10.052, 4.628, 11.255], [6.562, 4.777, 6.111], [6.355, 0.322, 13.805], [0.5, 6.651, 14.458], [8.457, 10.24, 9.517], [9.449, 0.382, 8.37], [4.343, 6.039, 6.435], [8.344, 2.953, 5.633], [6.789, 1.934, 13.731], [5.492, 3.166, 10.261], [7.608, 6.639, 12.564], [0.892, 5.282, 7.306], [4.426, 1.811, 6.393], [4.299, 2.592, 7.816], [5.72, 2.302, 5.545], [7.291, 1.849, 24.09], [0.286, 3.202, 20.268], [2.038, 0.706, 24.509], [10.418, 8.065, 20.401], [3.79, 1.856, 24.089], [5.504, 9.873, 20.926], [0.845, 8.803, 14.279], [2.035, 5.96, 24.517], [0.287, 3.109, 22.511], [9.038, 8.399, 24.459], [8.782, 7.039, 20.374], [7.766, 10.35, 18.491], [3.943, 2.842, 20.435], [5.542, 0.706, 24.513], [3.276, 9.79, 18.52], [1.916, 9.425, 20.768], [0.916, 0.295, 16.995], [7.255, 3.304, 20.176], [5.708, 1.927, 20.346], [0.285, 5.635, 22.702], [3.785, 7.11, 24.087], [9.499, 9.971, 17.21], [9.038, 9.767, 22.98], [1.554, 0.177, 19.145], [7.373, 0.139, 20.384], [5.706, 4.599, 20.922], [6.937, 6.465, 20.514], [3.291, 6.863, 20.135], [9.035, 5.958, 24.52], [0.287, 1.852, 24.09], [5.539, 9.77, 22.984], [3.846, 3.901, 18.669], [5.537, 5.962, 24.516], [6.887, 2.795, 18.076], [2.369, 1.699, 20.234], [10.466, 9.338, 18.862], [7.29, 0.384, 22.692], [5.537, 3.148, 24.464], [9.039, 3.144, 24.472], [2.037, 9.773, 22.981], [2.034, 8.401, 24.453], [0.287, 8.361, 22.5], [7.288, 7.106, 24.089], [0.287, 0.388, 22.694], [9.037, 4.516, 22.998], [7.297, 3.107, 22.511], [5.534, 8.402, 24.459], [9.078, 5.019, 13.496], [3.788, 8.362, 22.501], [5.748, 7.685, 19.707], [2.403, 5.512, 19.095], [4.6, 1.525, 17.204], [10.12, 8.506, 15.928], [0.152, 2.653, 16.968], [2.095, 4.29, 20.835], [7.292, 8.356, 22.503], [3.787, 5.634, 22.704], [7.221, 5.165, 18.962], [3.791, 0.388, 22.697], [5.538, 4.522, 22.994], [2.039, 3.147, 24.464], [0.848, 4.132, 18.577], [8.448, 1.776, 20.44], [0.81, 6.806, 19.032], [0.286, 7.108, 24.086], [2.22, 2.341, 16.863], [3.984, 8.684, 20.175], [9.036, 0.701, 24.51], [9.002, 9.619, 20.951], [7.29, 5.634, 22.703], [2.035, 4.52, 22.993], [3.79, 3.109, 22.507], [0.754, 4.512, 15.928], [2.228, 8.381, 15.957], [3.855, 7.198, 15.405], [0.012, 2.426, 14.802], [6.824, 1.099, 16.856], [7.686, 9.303, 16.241], [7.384, 4.711, 16.98], [6.083, 6.787, 15.767], [3.907, 3.314, 16.598], [0.514, 4.577, 13.908], [8.344, 1.858, 13.403], [2.751, 7.577, 13.498], [3.0, 0.127, 16.212], [10.033, 10.346, 13.896], [2.907, 5.996, 17.095], [9.087, 4.241, 20.829], [8.647, 6.451, 16.657], [7.872, 7.653, 15.141], [0.113, 1.721, 18.923], [9.152, 3.96, 17.282], [6.6, 2.565, 15.263], [0.498, 6.55, 16.775], [4.163, 10.391, 12.612]]}, "structure_after_r2SCAN": {"cell_angstrom": [10.5, 10.5, 30.0], "elements": "O O O O O Si Si O Si Si Si Si O O O O O O Si O O O Si O Si Si O Si Si O O O O O O Si O O O O Si O O O O Si Si Si O O O Si Si Si O O O O O O O Si O O O Si O O Si Si O O Hf Hf O Hf Hf O Hf O O O O O Hf O O O O Hf O O Hf Hf Hf Hf Hf O Hf O O Hf Hf O O O O O O O O Hf O O Hf O Hf O O O O O Hf O O Hf O O O O O Hf O O O O Hf O Hf O O O Hf O O O Po O Po O Po O Po Po O O Dy O O O O Po O O O Dy O", "tags": "11100010101011010011110001001100010111001110101101010011110111000111000021212112221112111112212111112221211122222222222121111112212221112112122211111111111111111111111", "positions_angstrom": [[7.375, 0.697, 10.196], [0.937, 8.129, 9.635], [9.407, 6.911, 10.999], [3.056, 2.138, 5.602], [9.836, 2.84, 7.895], [6.588, 8.017, 8.852], [8.716, 5.556, 11.814], [6.633, 6.939, 7.648], [2.555, 8.238, 9.468], [5.746, 5.693, 7.16], [6.082, 4.058, 11.45], [9.728, 3.36, 6.341], [9.433, 9.584, 10.683], [3.656, 1.766, 14.498], [7.892, 8.933, 8.697], [2.578, 1.765, 11.962], [4.562, 0.267, 6.77], [6.863, 2.815, 7.835], [6.153, 6.943, 11.836], [2.08, 10.396, 13.998], [6.014, 3.017, 12.714], [6.334, 7.387, 10.32], [1.737, 2.535, 6.436], [1.404, 1.349, 7.512], [3.181, 6.99, 7.015], [0.816, 5.021, 10.344], [0.522, 5.616, 8.844], [4.098, 9.515, 7.636], [10.255, 8.251, 10.76], [8.91, 1.303, 16.458], [2.936, 9.624, 8.788], [5.341, 8.984, 8.525], [10.031, 4.957, 6.466], [0.791, 8.319, 12.137], [1.696, 6.51, 6.614], [1.267, 2.209, 11.132], [3.19, 8.129, 10.962], [5.675, 8.21, 12.82], [3.284, 7.019, 8.65], [5.412, 4.876, 8.521], [3.102, 0.925, 13.221], [0.741, 1.325, 9.933], [5.314, 5.508, 11.893], [1.871, 3.975, 7.204], [4.632, 9.256, 14.953], [6.883, 3.196, 6.24], [2.195, 7.392, 11.963], [9.859, 1.416, 13.527], [3.531, 8.483, 6.513], [0.106, 2.104, 12.251], [0.426, 2.668, 5.48], [5.252, 9.661, 13.452], [5.512, 3.273, 8.635], [0.095, 1.511, 8.468], [1.648, 3.637, 10.453], [7.581, 4.572, 11.116], [1.728, 5.981, 11.359], [10.031, 4.644, 11.237], [6.562, 4.777, 6.111], [6.349, 0.339, 13.751], [0.506, 6.62, 14.341], [8.413, 10.279, 9.513], [9.449, 0.382, 8.37], [4.343, 6.039, 6.435], [8.344, 2.953, 5.633], [6.783, 1.944, 13.634], [5.451, 3.168, 10.256], [7.571, 6.632, 12.55], [0.892, 5.282, 7.306], [4.426, 1.811, 6.393], [4.299, 2.592, 7.816], [5.72, 2.302, 5.545], [7.262, 1.839, 23.893], [0.249, 3.207, 20.076], [2.01, 0.695, 24.312], [10.382, 8.048, 20.223], [3.762, 1.846, 23.893], [5.467, 9.864, 20.727], [0.817, 8.803, 14.22], [2.007, 5.949, 24.32], [0.259, 3.099, 22.314], [9.01, 8.389, 24.262], [8.741, 7.041, 20.16], [7.717, 10.325, 18.322], [3.916, 2.826, 20.25], [5.514, 0.695, 24.316], [3.24, 9.768, 18.335], [1.884, 9.405, 20.579], [0.867, 0.26, 16.83], [7.227, 3.297, 19.973], [5.68, 1.926, 20.16], [0.257, 5.624, 22.506], [3.757, 7.099, 23.89], [9.449, 9.941, 17.044], [9.01, 9.757, 22.784], [1.51, 0.157, 18.97], [7.344, 0.136, 20.21], [5.681, 4.595, 20.723], [6.902, 6.456, 20.297], [3.294, 6.849, 19.943], [9.007, 5.947, 24.323], [0.259, 1.842, 23.893], [5.511, 9.76, 22.788], [3.836, 3.892, 18.479], [5.509, 5.951, 24.32], [6.877, 2.776, 17.902], [2.37, 1.665, 20.042], [10.421, 9.309, 18.683], [7.262, 0.374, 22.495], [5.509, 3.137, 24.268], [9.01, 3.134, 24.276], [2.009, 9.763, 22.784], [2.006, 8.39, 24.256], [0.259, 8.35, 22.303], [7.26, 7.096, 23.892], [0.259, 0.377, 22.498], [9.009, 4.506, 22.801], [7.269, 3.097, 22.314], [5.506, 8.391, 24.262], [9.044, 5.022, 13.462], [3.76, 8.351, 22.304], [5.722, 7.679, 19.492], [2.393, 5.503, 18.922], [4.603, 1.49, 17.081], [10.095, 8.441, 15.824], [0.133, 2.614, 16.791], [2.079, 4.277, 20.646], [7.264, 8.346, 22.306], [3.758, 5.623, 22.507], [7.196, 5.164, 18.743], [3.763, 0.377, 22.5], [5.51, 4.511, 22.798], [2.011, 3.136, 24.268], [0.823, 4.138, 18.401], [8.416, 1.775, 20.242], [0.792, 6.783, 18.89], [0.258, 7.098, 23.89], [2.203, 2.27, 16.794], [3.955, 8.674, 19.995], [9.008, 0.69, 24.314], [8.975, 9.62, 20.758], [7.261, 5.623, 22.506], [2.007, 4.51, 22.797], [3.761, 3.099, 22.311], [0.812, 4.462, 15.766], [2.209, 8.396, 15.861], [3.812, 7.211, 15.32], [0.019, 2.39, 14.687], [6.794, 1.069, 16.703], [7.655, 9.278, 16.07], [7.391, 4.665, 16.787], [6.07, 6.781, 15.598], [3.863, 3.231, 16.456], [0.487, 4.59, 13.777], [8.337, 1.874, 13.315], [2.774, 7.502, 13.445], [2.993, 0.092, 16.117], [9.996, 10.328, 13.829], [2.847, 5.998, 16.919], [9.053, 4.249, 20.629], [8.607, 6.408, 16.453], [7.82, 7.622, 14.979], [0.089, 1.704, 18.763], [9.161, 3.963, 17.137], [6.581, 2.562, 15.162], [0.412, 6.463, 16.662], [4.168, 10.4, 12.544]]}, "notes_on_the_results": {"known_limit": "Where our DFT code holds a lanthanide's 4f shell in the core, it uses pslibrary's PAW files with an added f projector. That projector was set by agreement with VASP, so a repeat in VASP isn't wholly independent. "}, "run_times": ["melt and quench of 2 cells with the learned potential PET-MAD, 64 runs (167 atoms): 2,096 to 4,806 s each on 4 vCPUs (AMD EPYC, Intel Xeon).", "r²SCAN relaxation in our DFT code, 128 runs (167 atoms): 538 to 2,374 s each on 16 vCPUs (AMD EPYC, Intel Xeon).", "HSE06 single point in our DFT code, 4 runs (167 atoms): 766 to 1,958 s each on 16 vCPUs (AMD EPYC, Intel Xeon)."]}